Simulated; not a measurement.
{"formula": "Bi2Cu2O2SeS", "space_group": "P4mm", "property": "infrared spectrum", "method": {"name": "r²SCAN, from the harmonic vibrations at Γ and the Born charges", "program": "dft", "known_error": "In our tests of r²SCAN on 200 measured infrared and Raman lines of 41 crystals, half of the frequencies were within 1.6% and nine in ten within 7%, soft ones worst, but no intensity was compared with a measurement."}, "notes": ["By symmetry, the optical modes are 2B1, seen in Raman spectra alone; and 5A1 + 7E, seen in both Raman and infrared spectra.", "Only a few kinds of bond are examined in naming a mode's motion, so it may also stretch others.", "The lines are at their harmonic, transverse frequencies. Stability away from Γ wasn't calculated. Intensities are areas, averaged over directions and for a mole of the formula as it's written. A relative one has the largest as 100, and is null where symmetry forbids the line. Brackets give the direction of the field that is absorbed. Only the main shares of the kinetic energy are given.", "r²SCAN can greatly overstate the polar distortion of a salt of Pb or Bi, and the frequencies and the static permittivity may then be well off.", "The remaining notes are on the crystal's structure and ground state.", "The ground state's two gaps alone don't show whether spin–orbit coupling has inverted the bands.", "r²SCAN puts Cu's and Ag's filled d levels too high, so such a compound's gap is typically 0.6 to 1.1 eV too narrow, and can close.", "With spin–orbit coupling a gap in r²SCAN is usually too narrow, unless the bands are inverted, so it needn't be nearer the real one than the gap without."], "caution": "Some of these results are doubtful; see the notes after them.", "structure": {"cell": {"a": 3.891, "c": 8.831}, "sites": [["Bi", "1a", 0, 0, 0], ["Bi", "1b", 0.5, 0.5, 0.2859], ["Cu", "2c", 0.5, 0, 0.6604], ["O", "2c", 0.5, 0, 0.1394], ["Se", "1a", 0, 0, 0.4735], ["S", "1b", 0.5, 0.5, 0.8097]], "relaxed_in": "r²SCAN", "starting_structure": "a calculated one from the Open Quantum Materials Database"}, "values": {"infrared_active_lines": 12, "strongest_line_cm-1": 265, "its_intensity_km_per_mol": 2427, "total_intensity_km_per_mol": 8244, "highest_polar_longitudinal_frequency_cm-1": 504, "lines": [{"frequency_cm-1": 40, "symmetry": "E (⊥ c)", "relative_intensity": 29, "raman_active": true, "kinetic_energy": "Bi 36%, Cu 35%, Se 17%"}, {"frequency_cm-1": 62, "symmetry": "E (⊥ c)", "relative_intensity": 4, "raman_active": true, "kinetic_energy": "Bi 85%"}, {"frequency_cm-1": 75, "symmetry": "E (⊥ c)", "relative_intensity": 4, "raman_active": true, "kinetic_energy": "Cu 74%"}, {"frequency_cm-1": 81, "symmetry": "A1 (∥ c)", "relative_intensity": 10, "raman_active": true, "kinetic_energy": "Bi 35%, Cu 28%, Se 28%"}, {"frequency_cm-1": 86, "symmetry": "E (⊥ c)", "relative_intensity": 37, "raman_active": true, "kinetic_energy": "Se 59%, Cu 36%"}, {"frequency_cm-1": 94, "symmetry": "B1", "relative_intensity": null, "raman_active": true, "kinetic_energy": "Cu 100%"}, {"frequency_cm-1": 138, "symmetry": "A1 (∥ c)", "relative_intensity": 15, "raman_active": true, "kinetic_energy": "Cu 50%, Se 41%"}, {"frequency_cm-1": 157, "symmetry": "A1 (∥ c)", "relative_intensity": 1, "raman_active": true, "kinetic_energy": "Bi 95%"}, {"frequency_cm-1": 205, "symmetry": "E (⊥ c)", "relative_intensity": 53, "raman_active": true, "kinetic_energy": "S 57%, Cu 23%", "motion": "stretches Cu–S"}, {"frequency_cm-1": 235, "symmetry": "A1 (∥ c)", "relative_intensity": 12, "raman_active": true, "kinetic_energy": "S 75%, Se 19%", "motion": "stretches Cu–S"}, {"frequency_cm-1": 265, "symmetry": "E (⊥ c)", "relative_intensity": 100, "raman_active": true, "kinetic_energy": "O 82%", "motion": "stretches Bi–O"}, {"frequency_cm-1": 360, "symmetry": "B1", "relative_intensity": null, "raman_active": true, "kinetic_energy": "O 100%", "motion": "stretches Bi–O"}, {"frequency_cm-1": 424, "symmetry": "A1 (∥ c)", "relative_intensity": 75, "raman_active": true, "kinetic_energy": "O 90%", "motion": "stretches Bi–O"}, {"frequency_cm-1": 430, "symmetry": "E (⊥ c)", "relative_intensity": 0, "raman_active": true, "kinetic_energy": "O 100%", "motion": "stretches Bi–O"}]}, "ground_state": {"method": "r²SCAN", "program": "dft", "energy_above_hull_meV_per_atom": 0, "magnetic_order": "none"}, "notes_on_the_results": {"notes": ["The Born charges, as means over directions and each element's atoms, are 6.03 for Bi, 1.04 for Cu, −4.04 for O, −3.10 for Se and −2.95 for S.", "Spin–orbit coupling more than halves the gap in r²SCAN, so these values, which leave it out, may be far off."]}, "run_times": {"this_property": ["r²SCAN DFPT Γ-point phonons, permittivity and Born charges with their ground state (8 atoms, 294 k-points, further k-points of its own for the field's response): 65 s on 16 vCPUs (AMD EPYC).", "r²SCAN DFPT Γ-point phonons with their ground state (8 atoms, 1,152 k-points): 90 s on 16 vCPUs (AMD EPYC).", "Together these used 41 vCPU-minutes."]}}